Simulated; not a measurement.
{"formula": "Ba2CoTiO6", "space_group": "C2/m", "property": "magnetic ground state among collinear orders", "method": {"name": "r²SCAN+U (U = 2.3 eV on Co and 1.4 eV on Ti)", "program": "dft", "known_error": "On oxides and halides with a U in our tests, it told rightly whether a magnet has a net moment or is an antiferromagnet in 158 of 184, missed measured ordered moments by 0.3 μB on average, and gave an order to 10 of 11 that really have none. Its competing phases and elements may have used one too. Put on one zero, their energies agreed within 0.13 meV per atom in nine of ten, but about one magnetic run in fifty ended in another state."}, "notes": ["The moments are spins alone, and a site's is that within a sphere whose radius is about 0.4 of its atom's shortest bond.", "A label such as Co1 counts that element's sites, in the structure's order.", "In our tests on oxides, the gap in r²SCAN with a U missed measured ones by 0.5 eV on average, and was about as often too wide as too narrow.", "With a U, an order of the d orbitals can distort a crystal far more than it really does."], "caution": "Some of these results are doubtful; see the notes after them.", "structure": {"cell": {"a": 9.868, "b": 5.779, "c": 9.997, "beta": 110.73}, "sites": [["Ba", "4i", 0.1274, 0, 0.388], ["Ba", "4i", 0.2883, 0, 0.8565], ["Co", "2a", 0, 0, 0], ["Co", "2d", 0, 0.5, 0.5], ["Ti", "4i", 0.4051, 0, 0.2187], ["O", "4i", 0.1973, 0, 0.1265], ["O", "4i", 0.3956, 0, 0.6243], ["O", "8j", 0.0517, 0.2566, 0.8782], ["O", "8j", 0.1168, 0.2795, 0.6207]], "relaxed_in": "r²SCAN+U (U = 2.3 eV on Co and 1.4 eV on Ti)", "starting_structure": "a calculated one from the Alexandria database"}, "values": {"magnetic_order": "antiferromagnetic", "kind_of_order_is_decided_in_this_method": false, "net_moment_μB_per_formula_unit": 0.0, "site_moments_μB": {"Co1": [3.0, -3.0], "Co2": [1.6, -1.6], "O4": [0.07, -0.07, 0.01, -0.01], "O3": [0.07, -0.07], "O1": [0.17, -0.17]}, "list_of_orders": [{"order": "the ground state's order (spins opposed in all of the Co1–Co2 pairs at 5.65 Å and all of the Co1–Co1 pairs at 5.72 Å)", "energy_meV_per_magnetic_atom": -5.9}, {"order": "spins opposed in all of the Co1–Co2 pairs at 5.65 Å and half of the Co1–Co1 pairs at 5.72 Å", "energy_meV_per_magnetic_atom": -3.5}, {"order": "spins opposed in none of the Co1–Co2 pairs at 5.65 Å and half of the Co1–Co1 pairs at 5.72 Å", "energy_meV_per_magnetic_atom": -1.8}, {"order": "parallel spins", "energy_meV_per_magnetic_atom": 0}]}, "ground_state": {"method": "r²SCAN+U", "program": "dft", "energy_above_hull_meV_per_atom": 38}, "notes_on_the_results": {"notes": ["By their coarse meshes of k-points, the list's energies can be several meV off.", "The crystal's relaxation began in space group R-3m with 20 atoms in the primitive cell, and didn't keep that symmetry.", "Spins are opposed in all of the Co1–Co2 pairs at 5.65 Å and in all of the Co1–Co1 pairs at 5.72 Å. The spins form alternating (100) layers, 4.6 Å apart.", "This is the lowest state found from 18 collinear starts. The list's distances and energies, per Co, are from rougher runs with fewer k-points, on one structure close to the final one. With the two compared states relaxed and with the full k-points, this state lies 6.1 meV per Co below parallel spins. The list leaves out further states, from −1.2 up.", "The electrons with a U may settle in several states, and this is the lowest that a search found in this cell. The orbitals with a U have less symmetry than the starting structure, and the atoms were free to follow."]}}